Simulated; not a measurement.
{"material": "amorphous Al₅₈Sc₂₂Si₂₀ oxide", "nominal_atomic_percent": {"Al": 22.31, "O": 61.54, "Sc": 8.46, "Si": 7.69}, "how_its_cells_were_made": "The learned potential PET-MAD-S 1.6 cooled 6 melts of about 100 atoms (starting temperature 3100 to 3900 K) at 69 to 85 K/ps, with its pressure corrected to DFT's, to 45% of their starting temperature, and then to 300 K in a few ps. VASP, in r²SCAN+rVV10 without spin, then relaxed each glass's atoms and volume at 0 K. Springs kept the hot anions from pairing. So fast a quench leaves more disorder than a real glass has, and the composition may really crystallise or unmix.", "cells": 6, "density": {"method": "The volume that VASP's r²SCAN+rVV10 gave after the learned potential's quench.", "known_error": "It was 4% from the measured density (root mean square) in 45 oxide glasses and dense films.", "g_per_cm3": 3.09}, "thermal_conductivity": {"method": "Calculated by the harmonic theory of Allen and Feldman, in r²SCAN+rVV10 without spin, by our plane-wave PAW DFT code. That relaxed each cell's atoms again at its volume, to 0.003 eV/Å, and found its force constants by perturbation theory, at 500 eV and Γ. They were interpolated to 4×4×4 wavevectors, with the long-ranged forces of the Born charges. A mode's diffusivity sums its couplings to the others by the heat flux, and we gave that sum's delta function a Gaussian's standard deviation of 1.4 to 1.5 meV, which is four spacings of the lower half of the modes. The modes have Bose–Einstein statistics, and the structure is frozen at every temperature. Anharmonicity, the long free paths of sound waves, any electrons' heat and a film's interfaces are left out.", "known_error": "It usually reads low, and it failed its check on films. For about 55 bulk oxide glasses at room temperature, it gave a median 0.8 of the measured value, and 0.65 to 1.1 for eight in ten. About a quarter of those were measured as diffusivities, which we multiplied by our own heat capacities. For 19 oxide and nitride films the median was 0.8 too, but that range was 0.5 to 1.6, and it predicted the changes between one laboratory's films no better than assuming none. In–Zn and In–Ga–Zn oxides read 0.45 to 0.75, and no oxide of Hf or Zr could be checked. Other temperatures are nearly unchecked, and the cold values can be much lower still, as Si₃N₄'s was at 100 K.", "numerical_tests": "In tests on three to fourteen oxide cells each, other k-points, a higher cutoff or HSE06 moved the value at 300 K by under 2%. Twice the atoms moved Al₂O₃'s by 2%, and SiO₂'s by −1 ± 8%. VASP's force constants, with our own sum, agreed within 3% in two cells.", "cautions": ["Some of these results are doubtful; see the notes after them."], "at_300_k_w_per_m_k": 1.21, "its_standard_error_over_the_cells": 0.03, "by_cell_at_300_k_w_per_m_k": {"1": 1.19, "2": 1.18, "3": 1.22, "4": 1.12, "5": 1.27, "6": 1.28}, "thermal_diffusivity_at_300_k_mm2_per_s": 0.526, "by_temperature_w_per_m_k": {"100 K": 0.511, "150 K": 0.773, "200 K": 0.968, "250 K": 1.11, "300 K": 1.21, "400 K": 1.34, "500 K": 1.42, "600 K": 1.47}, "notes_on_the_results": {"cautions": ["In cell 5, halving or doubling the Gaussian changes the value at 100 K by 10%."]}}, "minimum_thermal_conductivity": {"method": "Cahill and Pohl's formula, for comparison, with the speeds of sound from Voigt's averages of VASP's r²SCAN+rVV10 elastic constants. For those a learned potential proposed how the ions follow a strain.", "known_error": "For about 75 oxides and nitrides, the value at 300 K was a median 1.0 times the measured one, and 0.7 to 1.6 for eight in ten. Such cells' Young's moduli average about a fifth under the measured ones, so the speeds are probably a tenth low.", "longitudinal_and_transverse_speeds_km_per_s": [7.24, 4.0], "at_300_k_w_per_m_k": 1.3, "at_high_temperature_w_per_m_k": 1.6}, "thermodynamics": {"method": "Our harmonic sums over the same r²SCAN+rVV10 modes of our DFT code, at constant volume.", "known_error": "They weren't checked against measurements. They leave out anharmonicity, expansion, the glass transition and the configurational entropy.", "heat_capacity_j_per_g_k": {"100 K": 0.236, "150 K": 0.4, "200 K": 0.541, "250 K": 0.655, "300 K": 0.745, "400 K": 0.872, "500 K": 0.95, "600 K": 1.0}, "vibrational_entropy_at_300_k_j_per_k_and_mole_of_atoms": 14.2, "zero_point_energy_mev_per_atom": 89.8}, "vibrations": {"method": "Our sums over the same harmonic r²SCAN+rVV10 modes and Allen–Feldman diffusivities of our DFT code, with the cells pooled. A participation ratio is 1 where all atoms share a mode's energy equally.", "known_error": "They weren't checked against measurements. In four cells of various glasses, VASP's wavenumbers agreed within about 5 cm⁻¹ (root mean square). So small a cell describes the lowest band poorly, and overstates a localised mode's participation ratio.", "columns": ["per cent of the modes", "their mean diffusivity in mm²/s", "per cent of the conductivity at 300 K", "their mean participation ratio at Γ", "per cent of the infrared intensity at Γ, by the Born charges of every cell"], "by_wavenumber_per_cm": {"0 to 100": [3.2, 1.17, 10.6, 0.37, 0.3], "100 to 200": [12.4, 0.7, 24.1, 0.46, 2.1], "200 to 300": [15.0, 0.595, 23.0, 0.47, 5.1], "300 to 400": [14.4, 0.505, 16.9, 0.49, 10.1], "400 to 500": [12.8, 0.426, 10.9, 0.46, 13.4], "500 to 600": [10.7, 0.368, 6.7, 0.41, 14.4], "600 to 700": [8.8, 0.312, 3.8, 0.34, 12.9], "700 to 800": [7.2, 0.236, 1.9, 0.23, 12.8], "800 to 900": [5.9, 0.2, 1.0, 0.14, 10.9], "900 to 1000": [5.4, 0.176, 0.6, 0.12, 8.8], "1000 to 1100": [3.2, 0.151, 0.2, 0.07, 6.5], "1100 to 1200": [1.1, 0.112, 0.0, 0.05, 2.6]}}, "dielectric_response": {"method": "Perturbation theory in r²SCAN+rVV10 by our DFT code, on a shifted 2×2×2 mesh, with the ions' part from the harmonic modes at Γ. One soft mode can dominate that part in a cell, so these are medians over every cell.", "known_error": "These weren't themselves checked against measurements. In 356 oxide cells both constants were a median 2% above those of a method in VASP, whose static constant erred by about 25% against measured oxides. That one was 1.6 to 1.8 times too high for five of nine films with much La or Zr, and only 0.4 to 0.6 of the four highest measured constants, those of Nb₂O₅, SrTa₂O₆, LaLuO₃ and a bismuth borate.", "electronic_dielectric_constant": 2.98, "static_dielectric_constant": 8.71, "mean_born_charges_e": {"Al": 2.79, "O": -1.89, "Sc": 3.48, "Si": 3.21}}, "run_times": ["r²SCAN+rVV10 relaxation, perturbation theory with a field and Allen–Feldman sums in our DFT code, 6 runs (99 to 104 atoms): 336 to 480 s each on 16 vCPUs (AMD EPYC)."]}